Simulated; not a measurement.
{"formula": "Ag2CuHF6", "space_group": "Pmn2_1", "property": "electric field gradients and quadrupole couplings", "method": {"name": "r²SCAN+U (U = 3 eV on Cu)", "program": "dft", "known_error": "In our tests on 74 crystals, none a known magnet or with a U, 83 quadrupole couplings lay typically 10% from the measured ones, but small ones can be far off, and in four salts with nearly degenerate d orbitals Fe's Mössbauer splittings were mostly 1.6 to 3 times too large."}, "notes": ["The gradients are for atoms at rest. Vzz is the tensor's principal value of largest size. A coupling is the size of eQVzz/h, for the isotope's tabulated quadrupole moment Q (Stone, IAEA, INDC(NDS)-0833, 2021). A site's number counts its element's sites in the structure's order.", "The gradients are those of the magnetic state, whose order, uneven filling of the orbitals or slight distortion can give a site a gradient or an asymmetry that the structure's symmetry forbids. Where it makes a site's atoms differ, the largest is given. An NQR line leaves out the hyperfine field of that order, which would split it.", "Our tests had no ²H.", "The remaining notes are on the crystal's structure and ground state.", "r²SCAN+U can choose the wrong magnetic order, or give one to a crystal that really has none.", "Where Cu is beyond divalent, the gap and the moments can be false: r²SCAN with a U gave both to LaCuO₃, whose films are paramagnetic metals (Wang et al., arXiv:2504.07369, 2025)."], "caution": "Some of these results are doubtful; see the notes after them.", "values": {"sites": {"Ag": {"Vzz_1e21_V_per_m2": 10.2, "asymmetry": 0.73}, "Cu": {"Vzz_1e21_V_per_m2": -14.7, "asymmetry": 0.04, "Vzz_axis": "at 90° to its shortest bond (to F)", "isotope": "63Cu", "quadrupole_coupling_size_MHz": 78.4, "highest_NQR_line_MHz": 39.2}, "H": {"Vzz_1e21_V_per_m2": 1.99, "asymmetry": 0.06, "isotope": "2H", "quadrupole_coupling_size_MHz": 0.137, "highest_NQR_line_MHz": 0.105}, "F1": {"Vzz_1e21_V_per_m2": 16.9, "asymmetry": 0.13}, "F2": {"Vzz_1e21_V_per_m2": -8.8, "asymmetry": 0.95}, "F3": {"Vzz_1e21_V_per_m2": -9.57, "asymmetry": 0.65}, "F4": {"Vzz_1e21_V_per_m2": -10.6, "asymmetry": 0.72}}}, "structure": {"cell": {"a": 9.4, "b": 6.033, "c": 4.592}, "sites": [["Ag", "4b", 0.1985, 0.231, 0], ["Cu", "2a", 0, 0.7156, 0.0299], ["H", "2a", 0, 0.1749, 0.519], ["F", "2a", 0, 0.0806, 0.3389], ["F", "2a", 0, 0.3053, 0.763], ["F", "4b", 0.1421, 0.5592, 0.2293], ["F", "4b", 0.146, 0.8767, 0.8351]], "relaxed_in": "r²SCAN+U (U = 3 eV on Cu)", "starting_structure": "a calculated one from the Alexandria database"}, "ground_state": {"method": "r²SCAN+U", "program": "dft", "energy_above_hull_meV_per_atom": 48, "magnetic_order": "ferrimagnetic"}, "notes_on_the_results": {"notes": ["Among the atoms of Cu, Vzz lies along 2 different directions.", "By Löwdin's projections, Cu's d orbitals hold 9.17 electrons, and dxy + dx²−y² − (dxz + dyz)/2 − dz² is −0.73, with z along the axis of Vzz. These counts move charge from anions to cations, so they compare only between sites with like neighbours, and to about 0.03 electron. A positive imbalance makes Vzz more positive, but uneven p orbitals, which aren't counted, often outweigh it.", "Where the asymmetry is near 1, Vzz's sign and axis say little.", "The remaining notes are on the crystal's structure and ground state.", "The crystal's relaxation began in space group P2_1/c with 20 atoms in the primitive cell, and didn't keep that symmetry.", "The electrons with a U may settle in several states, and this is the lowest that a search found in this cell.", "The crystal has moments on Ag, which has no U, and in our tests on such compounds so narrow a gap in r²SCAN+U was typically a seventh of HSE06's."]}, "run_times": {"this_property": ["r²SCAN+U single point with electric field gradients (40 atoms, 168 k-points, spin-polarised): 2.4 min on 16 vCPUs (AMD EPYC).", "r²SCAN+U single point (40 atoms, 168 k-points, spin-polarised): 13 min on 16 vCPUs (Intel Xeon).", "Together these used 4.0 vCPU-hours."]}}